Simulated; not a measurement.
{"formula": "CuCoPtS4", "space_group": "Imma", "property": "quasiparticle band gap", "method": {"name": "G₀W₀ from r²SCAN with the DFT code's correction for the incomplete basis, without phonons or spin–orbit coupling, but for the values that name the coupling", "program": "The DFT code, with the basis correction from", "known_error": "In our tests on 40 compounds of Cu, G₀W₀ from r²SCAN with the basis correction and the self-energy's diagonal alone missed 26 measured band gaps by 0.3 eV on average (by 14% in the median) and by 0.8 at worst, and was too wide in 6 and too narrow in 20. It lay from 0.19 eV below to 0.78 eV above the 14 measured optical gaps, which excitons can lower, and differed from them by 7% in the median. Spin–orbit coupling was included in those tests."}, "notes": ["If the gap lies between d levels of Co, it is among the least sure in GW, and can change by over 0.5 eV with the functional that GW starts from.", "For the gap with spin–orbit coupling, each band edge is moved as the coupling moves it in r²SCAN.", "Coordinates of k are in the reciprocal axes of the conventional cell."], "structure": {"cell": {"a": 6.775, "b": 6.952, "c": 9.717}, "sites": [["Cu", "4e", 0, 0.25, 0.6305], ["Co", "4c", 0.25, 0.25, 0.25], ["Pt", "4a", 0, 0, 0], ["S", "8h", 0, 0.0297, 0.2445], ["S", "8i", 0.2369, 0.25, 0.0171]], "relaxed_in": "r²SCAN", "starting_structure": "a calculated one from the Alexandria database"}, "values": {"band_gap_eV": 1.0, "gap_type": "indirect", "valence_top_at": "Γ", "conduction_bottom_at": "near k = (0.52, 0.44, 0)", "least_direct_gap_eV": 1.29, "least_direct_gap_at": "near k = (0, 0, 0.83)", "numerical_error_eV": 0.25, "quasiparticle_weight_at_valence_top": 0.71, "quasiparticle_weight_at_conduction_bottom": 0.74, "gap_between_the_same_states_in_r²SCAN_eV": 0.64, "gap_between_the_same_states_with_bare_exchange_eV": 6.3, "band_gap_with_spin_orbit_eV": 1.04, "least_direct_gap_with_spin_orbit_eV": 1.3}, "ground_state": {"method": "r²SCAN", "program": "dft", "energy_above_hull_meV_per_atom": 0, "band_gap_eV": 0.63, "band_gap_with_spin_orbit_eV": 0.67, "magnetic_order": "none"}, "notes_on_the_results": {"notes": ["On 64 k-points, with the screening and the empty bands cut off at 100 eV, G₀W₀'s gap is an unconverged 1.05 eV between the final edge states. Extrapolating the mesh, from 27 and 64 points, changes that by +0.01 eV. The DFT code's own correction for the incomplete basis, taken from two further runs on that finer mesh, one without it and one with it and with the program's own choice of bands and screening cutoff, changes it by −0.06 eV. An edge lies between the mesh's points, where the correction is interpolated. The numerical error is about ±0.25 eV, mostly from the basis. The basis's share of that error isn't measured for this crystal, but is taken as 40% of the correction, and at least 0.25 eV.", "The compact d levels of Co, Cu and Pt converge very slowly with the basis in GW, so where they form a band edge, the gap rests on the DFT code's correction for that basis, and may be off by a few tenths of an eV. Its accuracy isn't established for Co and Pt, where the error may be larger.", "As is usual, this G₀W₀ takes only the self-energy's diagonal, and linearises the quasiparticle equation. The weights Z are from the runs without the basis correction.", "The DFT code gives the quasiparticle levels and their correction for the basis, and our own scripts extrapolate them in k-points and interpolate them onto a denser mesh of k-points."]}, "run_times": {"this_property": ["G₀W₀@r²SCAN quasiparticle energies with their ground state, 2 runs (14 atoms, 598 bands, 100 eV screening cutoff): 13 s (3×3×3 k-mesh) and 62 s (4×4×4 k-mesh) on 16 vCPUs (Intel Xeon).", "r²SCAN single point with band energies, 2 runs (14 atoms, 5×5×5 k-mesh): 12 s (bands at 1 k-point) and 18 s (bands at 7 k-points) on 4 vCPUs (Intel Xeon).", "G₀W₀@r²SCAN quasiparticle energies without the basis correction, with their ground state (14 atoms, 4×4×4 k-mesh, 598 bands, 100 eV screening cutoff): 98 s on 16 vCPUs (Intel Xeon).", "G₀W₀@r²SCAN quasiparticle energies with the basis correction, with their ground state (14 atoms, 4×4×4 k-mesh, 397 bands, 100 eV screening cutoff): 87 s on 16 vCPUs (Intel Xeon).", "r²SCAN+SOC single point with band energies (14 atoms, 72 k-points, with a search for the band edges over many further k-points): 15 s on 16 vCPUs (Intel Xeon).", "Together these used 75 vCPU-minutes."]}}